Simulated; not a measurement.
{"formula": "LiGaO2", "space_group": "Pna2_1", "property": "Seebeck coefficient against doping and temperature", "of": {"carriers": "electrons"}, "method": {"name": "Boltzmann equation at a constant relaxation time, on HSE06's bands with spin–orbit coupling, as our own script fitted them to its levels and r²SCAN's", "program": "Our DFT code and BoltzTraP2 26.3.1", "known_error": "In our only tests with gaps over 1 eV in r²SCAN, on three oxides and TiCoSb, whose gaps reach 2.2 eV, it fell short of all 14 measured coefficients, typically by a third."}, "notes": ["BoltzTraP2 interpolated the bands from 118 k-points that symmetry leaves distinct, and misses further points near the edges by about 1 meV.", "Each mass is that of one parabolic band with as many electrons and the same conductivity or Seebeck coefficient.", "The values without an axis are for grains of all orientations side by side.", "While one sign of carrier conducts, the coefficient depends on how the relaxation time changes with energy, and not on its length. The second set of values has scattering in proportion to the density of states, which in doped crystals missed measurements by more, nearly always falling short, and sometimes had the wrong sign.", "The highest power factor is sought among the dopings of 10¹⁷ to 10²¹ per cm³ that give the coefficient the carriers' own sign, and leave the Fermi level within 0.5 eV of the gap.", "Doping only moves the Fermi level in the static crystal's bands, which is crude at 10²¹ per cm³. Phonon drag and polarons are left out, and whether the crystal can be so doped or so heated isn't calculated.", "The remaining notes are on the crystal's structure and ground state.", "The gap in r²SCAN is typically 20 to 30% too narrow, by our tests."], "caution": "Some of these results are doubtful; see the notes after them.", "values": {"net_doping_per_cm3": [1e+18, 1e+19, 1e+20, 1e+21], "seebeck_coefficient_microvolt_per_K": {"300 K": [-381, -193, -58, null], "600 K": [-472, -277, -109, null], "900 K": [-525, -329, -149, null]}, "seebeck_coefficient_with_scattering_by_density_of_states_microvolt_per_K": {"300 K": [-332, -151, -37, null], "600 K": [-423, -230, -74, null], "900 K": [-475, -280, -107, null]}, "seebeck_coefficient_by_axis_microvolt_per_K": {"a": {"300 K": [-381, -193, -58, null], "600 K": [-472, -277, -109, null], "900 K": [-525, -329, -149, null]}, "b": {"300 K": [-381, -193, -58, null], "600 K": [-472, -277, -109, null], "900 K": [-525, -329, -149, null]}, "c": {"300 K": [-381, -193, -58, null], "600 K": [-472, -277, -109, null], "900 K": [-525, -329, -149, null]}}, "conductivity_over_relaxation_time_1e18_per_ohm_m_s": {"300 K": [0.066, 0.66, 6.3, null], "600 K": [0.064, 0.64, 6.2, null], "900 K": [0.063, 0.63, 6.1, null]}, "conductivity_over_relaxation_time_by_axis_1e18_per_ohm_m_s": {"a": {"300 K": [0.067, 0.67, 6.4, null], "600 K": [0.066, 0.65, 6.3, null], "900 K": [0.064, 0.64, 6.2, null]}, "b": {"300 K": [0.063, 0.63, 6.0, null], "600 K": [0.061, 0.61, 5.9, null], "900 K": [0.06, 0.6, 5.8, null]}, "c": {"300 K": [0.068, 0.68, 6.5, null], "600 K": [0.066, 0.66, 6.4, null], "900 K": [0.065, 0.64, 6.2, null]}}, "fermi_level_above_the_conduction_band_bottom_eV": {"300 K": [-0.05, 0.02, 0.18, null], "600 K": [-0.15, -0.03, 0.17, null], "900 K": [-0.28, -0.09, 0.15, null]}, "conductivity_mass_in_electron_masses": {"300 K": [0.43, 0.43, 0.45, null], "600 K": [0.44, 0.44, 0.46, null], "900 K": [0.45, 0.45, 0.47, null]}, "seebeck_mass_in_electron_masses": {"300 K": [0.42, 0.42, 0.43, null], "600 K": [0.42, 0.42, 0.43, null], "900 K": [0.43, 0.43, 0.43, null]}, "highest_power_factor_over_relaxation_time_1e10_W_per_m_K2_s": {"300 K": 2.7, "600 K": 7.5, "900 K": 13}, "doping_at_that_power_factor_per_cm3": {"300 K": 2e+19, "600 K": 7e+19, "900 K": 1e+20}, "seebeck_coefficient_at_that_power_factor_microvolt_per_K": {"300 K": -130, "600 K": -132, "900 K": -134}, "gap_of_these_bands_eV": 5.09}, "structure": {"cell": {"a": 5.395, "b": 6.351, "c": 5.008}, "sites": [["Li", "4a", 0.0821, 0.1244, 0], ["Ga", "4a", 0.0827, 0.6261, -0.0043], ["O", "4a", 0.0699, 0.6133, 0.6259], ["O", "4a", 0.0912, 0.1375, 0.6052]], "relaxed_in": "r²SCAN", "starting_structure": "a measured one from the Crystallography Open Database"}, "ground_state": {"method": "r²SCAN", "program": "our DFT code", "energy_above_hull_meV_per_atom": 0, "magnetic_order": "none"}, "notes_on_the_results": {"notes": ["The bands are r²SCAN's, corrected by a fit to HSE06's own levels at 41 k-points. Near the edges the fit misses a point that is left out of it by about 1 meV, on average.", "The bands have a gap of 5.09 eV, against a gap of 3.97 eV in r²SCAN with spin–orbit coupling.", "Within 0.3 eV of their bottom, the conduction bands have minima at Γ (one valley).", "A null Seebeck coefficient at one doping is where the Fermi level would lie over 0.5 eV beyond the gap, which wasn't calculated.", "The remaining notes are on the crystal's structure and ground state.", "Only estimates put some other structures of this formula higher, so one may still be lower. They rest partly on a stored DFT result in ABINIT's r²SCAN, shifted by a fit to the scale of our DFT code's r²SCAN, and partly on a structure that a learned potential relaxed, and DFT didn't."]}, "run_times": {"this_property": ["Our DFT code, r²SCAN+SOC single point with band energies, 4 runs (16 atoms, 54 k-points): from 10 s (bands at 10 k-points) to 30 s (bands at 59 k-points) on 16 vCPUs (AMD EPYC), summing to 74 s.", "Gaussian-process model of a hybrid's correction to the bands, 3 runs: 1 to 2 s each on 4 vCPUs (AMD EPYC), summing to 4 s.", "Our DFT code, HSE06+SOC single point with band energies, 2 runs (16 atoms, 24 k-points, light settings): 99 s (bands at 13 k-points) and 1.9 min (bands at 18 k-points) on 16 vCPUs (AMD EPYC).", "BoltzTraP2, band interpolation and Boltzmann transport (16 atoms, 22 bands, 118 irreducible k-points): 6 s on 4 vCPUs (AMD EPYC).", "BoltzTraP2, band interpolation and search for valleys (16 atoms, 22 bands, 118 irreducible k-points): 2 s on 4 vCPUs (AMD EPYC).", "Together these used 77 vCPU-minutes."]}}